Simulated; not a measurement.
{"formula": "NaPO3", "space_group": "P-1", "property": "band gap", "method": {"name": "HSE06, without phonons or spin–orbit coupling, but for the values that name the coupling", "program": "dft"}, "notes": ["Coordinates of k are in the reciprocal axes of the conventional cell."], "structure": {"cell": {"a": 7.017, "b": 7.066, "c": 7.832, "alpha": 93.61, "beta": 103.12, "gamma": 90.01}, "sites": [["Na", "2i", 0.0551, 0.2516, 0.2799], ["Na", "2i", 0.256, 0.4769, 0.0148], ["Na", "2i", 0.4215, 0.7434, 0.7017], ["P", "2i", 0.0405, 0.7369, 0.3187], ["P", "2i", 0.2806, 0.9461, 0.1162], ["P", "2i", 0.3792, 0.2644, 0.6784], ["O", "2i", 0.0431, 0.5623, 0.2016], ["O", "2i", 0.1271, 0.7334, 0.5099], ["O", "2i", 0.132, 0.9133, 0.2424], ["O", "2i", 0.1772, 0.1839, 0.7105], ["O", "2i", 0.2424, 0.8062, 0.962], ["O", "2i", 0.2755, 0.1541, 0.0956], ["O", "2i", 0.3658, 0.2694, 0.4873], ["O", "2i", 0.4415, 0.4381, 0.7968], ["O", "2i", 0.4893, 0.9124, 0.247]], "relaxed_in": "r²SCAN", "starting_structure": "a calculated one from the Materials Project"}, "values": {"band_gap_eV": 7.2, "gap_type": "indirect", "valence_top_at": "zone-boundary point k = (0.5, 0.5, −0.5)", "conduction_bottom_at": "Γ", "least_direct_gap_eV": 7.33, "least_direct_gap_at": "Γ", "band_gap_with_spin_orbit_eV": 7.2}, "ground_state": {"method": "r²SCAN", "program": "dft", "energy_above_hull_meV_per_atom": 0, "band_gap_eV": 6.03, "magnetic_order": "none"}, "notes_on_the_results": {"notes": ["Spin–orbit coupling doesn't change the gap in r²SCAN on this structure, and so is taken not to change HSE06's."], "on_the_method": {"known_error": "In our tests on 19 crystals other than halides to which it gave over 6 eV, HSE06 missed the measured gap, mostly an edge of absorption, by 0.65 eV on average, and was usually too narrow."}}, "run_times": {"this_property": ["HSE06 single point with band energies (30 atoms, 18 k-points, bands at 6 k-points): 32 s on 16 vCPUs (AMD EPYC).", "r²SCAN+SOC single point with band energies (30 atoms, 24 k-points, with a search for the band edges over many further k-points): 33 s on 16 vCPUs (AMD EPYC).", "Together these used 17 vCPU-minutes.", "Of these, the runs added for a study of the band edges with spin–orbit coupling (methods run: r²SCAN+SOC) used 8.8 vCPU-minutes.", "A calculation may also rest on runs that weren't added for it."]}}